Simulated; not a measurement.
{"subject": "Diffusion of one Ru adatom on graphene under 3% of biaxial tension", "series": ["Adatoms on graphene under 3% of biaxial tension, in which the adatom changes", "Ru adatoms on graphene, under strain, in which the biaxial strain changes"], "substrate": "The cell has C₅₀ and one adatom, in 12.64 × 12.64 Å at 60°, and is 15.5 Å high. The sheet is free-standing, with no atom held, and its unstrained r²SCAN+rVV10 lattice constant is 2.455 Å. The clean slab was relaxed in each semilocal method, also from one random shake, which found nothing lower by over 0.02 eV.", "method": {"r²SCAN+rVV10": "Plane-wave PAW in the DFT code, with a cutoff of 450 eV (the middle of a smooth one), 4 × 4 k-points centred on Γ, Gaussian smearing of 0.05 eV extrapolated to zero, and a dipole correction. Spin is collinear, with a free moment. Each site and saddle is converged to 0.03 eV/Å on DFT's own forces, and each saddle's DFT curvature along its path is negative or nearly zero, unless a doubt says otherwise. Forces had an SCF tolerance of 1e-6 eV an atom, which is looser than the default. Each energy had the default, and the program's search for lower electronic states.", "rev-vdW-DF2": "Converged in the same way at its own lattice constant (+0.4%), with a cutoff of 420 eV. Its points began at r²SCAN+rVV10's, and it had no search of its own for other sites or paths.", "PBEsol": "Converged in the same way at its own lattice constant (+0.2%), with a cutoff of 420 eV. Its points began at r²SCAN+rVV10's, and it had no search of its own for other sites or paths.", "search": "The learned potential PET-MAD-S v1.6.0 and then PET-OMat-S v1.0.0, corrected to this case's 11 r²SCAN+rVV10 points, proposed the structures. From 4 unlike places it found 1 site and traced 1 path between sites. Exchange with the surface's atoms isn't covered. Every energy here is DFT's, but which sites a saddle joins, and the stability of each point in other directions, rest on that corrected potential.", "left_out": "The energies have no zero-point or thermal part, and no spin–orbit coupling. The cell is neutral, and the surface has no defects but those named."}, "known_errors": ["Against 87 measured barriers on flat faces, mostly of metals, r²SCAN+rVV10's median error is 26% (0.08 eV), more often too high than too low, which misses our mark of 20%. Between cases that share an adatom or a substrate and differ by over 0.1 eV, it has the right order in 169 of 186 pairs, with a mean error of 47% of the mean difference. The measurements have errors too, and those of different laboratories sometimes differ severalfold. Only 9 of them aren't on metals (Ge(001), Si(001), TiO2(110), graphene), and there the median error is 31% (0.09 eV), or 26% in PBEsol.", "Against 26 measured adsorption energies of metal atoms, nearly all on metals, r²SCAN+rVV10's median error is 26% (0.53 eV; always guessing the measured median gives 15%), and it binds too strongly in 21. That misses our mark of 10%.", "A harder search from other starts, begun on another potential, was made for 10 random cases of this sort. It changed 1 of 8 barriers by over 0.03 eV (+0.03 eV), and 1 more had a value in only one of the searches. Rearranged structures are only met by chance, and it met one over 0.1 eV below the usual search's lowest in none of those cases. In one its lowest site was 0.4 eV (15%) higher.", "In 5 random cases on sheets, a wider cell changed barriers by a mean of 0.01 eV (2% of their mean size) and at most 0.02 eV, and adsorption energies by a mean of 0.03 eV (1% of their mean size) and at most 0.08 eV. In 1 case the larger cell gave no barrier."], "meanings": "An adsorption energy is from the clean slab and the free atom, and is negative where the atom binds. A barrier for hopping is the highest saddle on the lowest route that was found from the adatom's lowest site to a copy of it, less that site's energy. A structure counts as rearranged, and not as a site, if an atom of the slab has left its place, or if the adatom lies over 2 Å below where it would touch the slab from above (by covalent radii).", "energies_eV": {"barrier for hopping, in the easiest direction": {"r²SCAN+rVV10": 0.609, "rev-vdW-DF2": 0.722, "PBEsol": 0.933}, "adsorption energy": {"r²SCAN+rVV10": -1.788, "rev-vdW-DF2": -2.195, "PBEsol": -2.732}}, "agreement_between_methods": ["The barrier for hopping spans 0.324 eV among these 3 methods, or 43% of their mean size.", "The adsorption energy spans 0.944 eV among these 3 methods, or 42% of their mean size.", "They agree on the sign of each energy that more than one of them gives."], "rates_per_second": {"about": "At 25, 100, 250 and 400 °C, for crossing one copy of that saddle from the site that its barrier counts from, by transition-state theory with no tunnelling or recrossing. Every method takes r²SCAN+rVV10's prefactors, which treat the adatom alone, on a held slab, as a quantum harmonic oscillator. The prefactors haven't been checked against measurements, and an error of 0.1 eV in a barrier changes a rate 49-fold at 25 °C and 5.6-fold at 400 °C.", "hopping, in the easiest direction": {"prefactor": "9.3e12, 9.2e12, 9.2e12, 9.1e12 (from vibrations of 2.7, 2.7 and 6.3 THz at the site, and 0.8 and 6.0 THz across the saddle)", "r²SCAN+rVV10": "4.7e2, 5.5e4, 1.2e7, 2.5e8", "rev-vdW-DF2": "5.8e0, 1.6e3, 1.0e6, 3.6e7", "PBEsol": "1.6e-3, 2.3e0, 9.4e3, 9.4e5", "fastest_over_slowest": "3.0e5, 2.4e4, 1.3e3, 2.7e2"}}, "routes_in_r²SCAN+rVV10": {"barrier for hopping, in the easiest direction": "Routes of this height span the whole plane. On the corrected potential one of them has 1 move, of 2.5 Å, and advances by (1.3, 2.2) Å."}, "sites_and_saddles_in_r²SCAN+rVV10": {"lowest site": {"place": "a hexagon's centre", "nearest_neighbours_A": "6 C at 2.24", "height_over_the_clean_slab's_outermost_atom_A": 1.67, "most_displaced_atom_of_the_slab": "C, by 0.03 Å", "adatom's_Bader_charge_e": 0.5, "adatom's_Hirshfeld_moment_muB": 1.72, "cell's_moment_muB": 2.0, "change_in_the_work_function_eV": -0.56, "atoms_around_the_adatom_A": "Ru 0.00 0.00 0.00; C 0.00 1.48 -1.69; C 1.28 -0.74 -1.69; C -1.28 0.74 -1.69; C 1.28 0.74 -1.69; C 0.00 -1.48 -1.69; C -1.28 -0.74 -1.69; C 2.55 -1.47 -1.67; C 2.55 1.47 -1.67; C 0.00 -2.94 -1.67; C 0.00 2.94 -1.67; C -2.55 1.47 -1.67; C -2.55 -1.47 -1.67"}, "saddle of the hop": {"energy_over_the_lowest_site_eV": 0.609, "place": "the site above C", "nearest_neighbours_A": "1 C at 2.00, 1 C at 2.34", "height_over_the_clean_slab's_outermost_atom_A": 1.98, "most_displaced_atom_of_the_slab": "C, by 0.04 Å", "adatom's_Bader_charge_e": 0.39, "adatom's_Hirshfeld_moment_muB": 1.86, "cell's_moment_muB": 2.0, "change_in_the_work_function_eV": -0.64, "adatom's_rough_share_of_the_motion_along_the_path": 0.93, "atoms_around_the_adatom_A": "Ru 0.00 0.00 0.00; C 0.15 0.08 -1.99; C -1.14 -0.66 -1.94; C 0.15 1.56 -1.96; C 1.43 -0.66 -1.96; C -2.40 0.09 -1.97; C -1.12 -2.12 -1.97; C -1.13 2.28 -1.97; C 1.41 -2.12 -1.98; C 1.42 2.28 -1.98; C 2.69 0.08 -1.98; C -2.39 1.55 -1.99; C 0.14 -2.85 -1.99; C 2.68 1.55 -1.99"}}, "clean_surface": {"work_function_eV": {"r²SCAN+rVV10": 4.52, "rev-vdW-DF2": 4.64, "PBEsol": 4.55}}, "free_atom": {"moment_muB": {"r²SCAN+rVV10": 4.0, "rev-vdW-DF2": 4.0, "PBEsol": 4.0}}, "run_times": ["r²SCAN+rVV10 scan of a sheet's lattice constant in the DFT code (2 atoms): 6 s on 8 vCPUs (AMD EPYC).", "r²SCAN+rVV10 relaxation of a clean slab (50 atoms): 73 s on 16 vCPUs (AMD EPYC).", "search for sites and paths on the learned potential PET-MAD-S v1.6.0 (51 atoms): 92 s on 8 vCPUs (AMD EPYC).", "r²SCAN+rVV10 single points that steer the search in the DFT code, 3 runs (51 atoms): 98 to 290 s each on 16 vCPUs (AMD EPYC, Intel Xeon).", "search for sites and paths on the learned potential PET-OMat-S v1.0.0, corrected to the DFT points so far, 3 runs (51 atoms): 65 to 151 s each on 8 vCPUs (AMD EPYC, Intel Xeon).", "r²SCAN+rVV10 points that settle a minimum, and its search for lower states, in the DFT code (51 atoms): 214 s on 16 vCPUs (AMD EPYC 9755).", "r²SCAN+rVV10 points that settle a saddle, and its search for lower states, in the DFT code (51 atoms): 517 s on 16 vCPUs (AMD EPYC 9755).", "r²SCAN+rVV10 single point of a clean slab, with the search for lower states, in the DFT code (50 atoms): 73 s on 16 vCPUs (AMD EPYC).", "r²SCAN+rVV10 states of a free atom in the DFT code (1 atoms): 40 s on 8 vCPUs (AMD EPYC).", "r²SCAN+rVV10 single points for the adatom's vibrations in the DFT code, 2 runs (51 atoms): 270 to 340 s each on 16 vCPUs (AMD EPYC, Intel Xeon).", "rev-vdW-DF2 scan of a sheet's lattice constant in the DFT code (2 atoms): 8 s on 8 vCPUs (AMD EPYC).", "rev-vdW-DF2 relaxation of a clean slab, 2 runs (50 atoms): 15 to 182 s each on 16 vCPUs (AMD EPYC).", "rev-vdW-DF2 single point of a clean slab, with the search for lower states, in the DFT code (50 atoms): 50 s on 16 vCPUs (AMD EPYC).", "rev-vdW-DF2 states of a free atom in the DFT code (1 atoms): 24 s on 8 vCPUs (AMD EPYC).", "rev-vdW-DF2 points that settle a minimum, and its search for lower states, in the DFT code (51 atoms): 176 s on 16 vCPUs (AMD EPYC).", "rev-vdW-DF2 points that settle a saddle, and its search for lower states, in the DFT code (51 atoms): 447 s on 16 vCPUs (Intel Xeon).", "PBEsol scan of a sheet's lattice constant in the DFT code (2 atoms): 5 s on 8 vCPUs (AMD EPYC).", "PBEsol relaxation of a clean slab, 2 runs (50 atoms): 15 to 53 s each on 16 vCPUs (AMD EPYC, Intel Xeon).", "PBEsol single point of a clean slab, with the search for lower states, in the DFT code (50 atoms): 50 s on 16 vCPUs (Intel Xeon).", "PBEsol states of a free atom in the DFT code (1 atoms): 14 s on 8 vCPUs (AMD EPYC).", "PBEsol points that settle a minimum, and its search for lower states, in the DFT code (51 atoms): 305 s on 16 vCPUs (Intel Xeon).", "PBEsol points that settle a saddle, and its search for lower states, in the DFT code (51 atoms): 173 s on 16 vCPUs (AMD EPYC)."]}